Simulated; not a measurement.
{"formula": "Mn2NiZn", "space_group": "P4mm", "property": "plasma frequency and Fermi velocity", "method": {"name": "r²SCAN", "program": "The DFT code and BoltzTraP2 26.3.1", "known_error": "In our tests on 28 metals, its plasma frequencies missed the measured ones by 13% in the median and were mostly too high, most of all in the magnets Fe and FeSn, at 1.7 and 2.6 times the measured."}, "notes": ["BoltzTraP2 interpolated the bands from 462 irreducible k-points. The sums over the Fermi surface are at 300 K, without spin–orbit coupling. The plasma frequency is Drude's, unscreened. All electrons are taken to have one mean free path λ, which isn't calculated. Correlations that make electrons heavier are left out.", "These are the figures of the magnetic order that is given, and can change much with that order.", "The remaining notes are on the crystal's structure and ground state.", "r²SCAN can give a metal moments that are too large, or that the real one lacks, and can choose the wrong order.", "r²SCAN's large moments on Mn made several metals' volumes over 5% too large in our tests."], "structure": {"cell": {"a": 3.071, "c": 5.501}, "sites": [["Mn", "1a", 0, 0, 0], ["Mn", "1b", 0.5, 0.5, 0.2537], ["Ni", "1a", 0, 0, 0.497], ["Zn", "1b", 0.5, 0.5, 0.7268]], "relaxed_in": "r²SCAN", "starting_structure": "a calculated one from the Alexandria database"}, "values": {"plasma_frequency_eV": 3.65, "rms_fermi_velocity_1e5_m_per_s": 3.66, "resistivity_times_mean_free_path_1e-16_ohm_m2": 14.6, "lowest_plasma_frequency_eV": 0.84, "highest_plasma_frequency_eV": 4.43, "resistivity_times_mean_free_path_along_best_axis_1e-16_ohm_m2": 9.97, "resistivity_times_mean_free_path_along_worst_axis_1e-16_ohm_m2": 189}, "ground_state": {"method": "r²SCAN", "program": "dft", "energy_above_hull_meV_per_atom": 23, "magnetic_order": "antiferromagnetic"}, "notes_on_the_results": {"notes": ["The plasma frequency is 4.43 eV in the ab plane and 0.84 along c, with a root mean square of 3.65. On their own k-mesh, these sums have 0.49 states per eV and atom at the Fermi level.", "The resistivity times λ is 9.97 × 10⁻¹⁶ Ω m² in the ab plane and 189 along c, with a harmonic mean of 14.6."]}, "run_times": {"this_property": ["r²SCAN single point with band energies, 5 runs (8 atoms, 864 k-points, spin-polarised): from 19 s (bands at 462 k-points) to 36 s (bands at 320 k-points) on 16 vCPUs, summing to 2.1 min.", "BoltzTraP2, band interpolation and Boltzmann transport, 3 runs (8 atoms, 8 bands): from 12 s (198 irreducible k-points) to 15 s (462 irreducible k-points) on 4 vCPUs (AMD EPYC), summing to 40 s.", "Together these used 36 vCPU-minutes."]}}